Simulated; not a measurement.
{"series": "Knocking Ge, kicked with any ligands of its own, off bare Ge(100), with buckled dimers (p(2×2)), along the normal, after a modification (added HCl)", "what_changes": "the coverage, and with it the site", "about": "These values are gathered from the members' own records, and the series may have further members that aren't given here. A pair of members is compared in the methods that have both. The methods disagree on it if two put it in opposite orders, each by more than any stated margin, and it's otherwise too close to tell if one is within that margin. Signs are counted likewise. A percentage is null where the mean size is within the margin. Agreement between methods doesn't show that they're right.", "quantities": [{"quantity": "the least kick that takes it off, in eV", "methods_and_checks": ["Molecular dynamics in r²SCAN in VASP, on few k-points, with each threshold found to within 3%. Where surfaces are compared, each has one site, chosen for its few bonds to the host, and beside a foreign atom if any is. It needn't be the easiest site. A group's atoms all get the same velocity, and the threshold for a recoil of just one of them could be quite different. A sample was searched again in other functionals. Three thresholds in r²SCAN were checked against electron-beam damage. A threshold's largest part is the energy to free an atom, which was checked by 24 elements' cohesive energies, without zero-point or spin–orbit terms. In r²SCAN those are a mean of 0.36 eV (6%) off, and the differences between elements 0.51 eV (25%), of which 94% have the right sign. The three thresholds meet the marks that were set beforehand, but those differences miss theirs, of 20%, so a comparison between elemental solids is rough."], "members": [{"member": "none: Ge from atom 49, with 3 bonds to Ge", "note": "After a weaker kick it comes back while moving fast sideways, and might then bounce off.", "r²SCAN": 6.54}, {"member": "1 in the cell, or 0.8 per nm²: GeCl from atom 67, with 3 bonds to Ge", "note": "After a weaker kick it comes back while moving fast sideways, and might then bounce off.", "r²SCAN": 6.54}, {"member": "4 in the cell, or 3.1 per nm²: GeCl from atom 49, with 3 bonds to Ge", "note": "After a weaker kick it comes back while moving fast sideways, and might then bounce off.", "r²SCAN": 6.69}, {"member": "8 in the cell, or 6.3 per nm²: GeHCl₂ from atom 46, with 1 bond to Ge", "r²SCAN": 3.06}]}, {"quantity": "the frozen removal energy, in eV", "methods_and_checks": ["In VASP, on few k-points. The energy to take the kicked atoms far away with every atom frozen, theirs and the slab's, as single points on the r²SCAN structure. The slab and the free atoms are each neutral, and each the lowest that a few starting spins led to. The other methods start from r²SCAN's electronic states, and only rVV10 has long-range dispersion. Nothing relaxes, so it's more than a desorption energy. It can't be measured."], "members": [{"member": "none: Ge from atom 49, with 3 bonds to Ge", "r²SCAN": 5.15, "r²SCAN+rVV10": 5.29, "PBEsol": 5.23, "RPBE": 4.39, "HSE06": 5.24}, {"member": "1 in the cell, or 0.8 per nm²: GeCl from atom 67, with 3 bonds to Ge", "r²SCAN": 4.86, "r²SCAN+rVV10": 5.07, "PBEsol": 4.77, "RPBE": 3.84, "HSE06": 5.02}, {"member": "4 in the cell, or 3.1 per nm²: GeCl from atom 49, with 3 bonds to Ge", "r²SCAN": 5.1, "r²SCAN+rVV10": 5.33, "PBEsol": 5.05, "RPBE": 4.12, "HSE06": 5.17}, {"member": "8 in the cell, or 6.3 per nm²: GeHCl₂ from atom 46, with 1 bond to Ge", "r²SCAN": 2.31, "r²SCAN+rVV10": 2.63, "PBEsol": 2.35, "RPBE": 1.6, "HSE06": 2.21}], "agreement": {"margin": 0.1, "all methods": {"on_each_member's_sign": {"agree": 4, "disagree": 0}, "on_each_pair's_order": {"agree": 5, "disagree": 0, "too_close_to_tell": 1}}, "r²SCAN+rVV10 against r²SCAN": {"on_each_member's_sign": {"agree": 4, "disagree": 0}, "on_each_pair's_order": {"agree": 5, "disagree": 0, "too_close_to_tell": 1}, "mean_difference": 0.225, "mean_absolute_difference_as_percent_of_the_mean_size": 5.2, "mean_absolute_difference_in_changes_between_members_as_percent_of_their_mean_size": 6.4}, "PBEsol against r²SCAN": {"on_each_member's_sign": {"agree": 4, "disagree": 0}, "on_each_pair's_order": {"agree": 5, "disagree": 0, "too_close_to_tell": 1}, "mean_difference": -0.005, "mean_absolute_difference_as_percent_of_the_mean_size": 1.5, "mean_absolute_difference_in_changes_between_members_as_percent_of_their_mean_size": 6.8}, "RPBE against r²SCAN": {"on_each_member's_sign": {"agree": 4, "disagree": 0}, "on_each_pair's_order": {"agree": 5, "disagree": 0, "too_close_to_tell": 1}, "mean_difference": -0.868, "mean_absolute_difference_as_percent_of_the_mean_size": 19.9, "mean_absolute_difference_in_changes_between_members_as_percent_of_their_mean_size": 13.1}, "HSE06 against r²SCAN": {"on_each_member's_sign": {"agree": 4, "disagree": 0}, "on_each_pair's_order": {"agree": 5, "disagree": 0, "too_close_to_tell": 1}, "mean_difference": 0.055, "mean_absolute_difference_as_percent_of_the_mean_size": 2.4, "mean_absolute_difference_in_changes_between_members_as_percent_of_their_mean_size": 9.1}}}]}